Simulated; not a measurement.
{"subject": "Diffusion of one Ta adatom on Mo(110) under 3% of biaxial compression", "series": ["Adatoms on Mo(110) under 3% of biaxial compression, in which the adatom changes", "Ta adatoms on Mo(110), under strain, in which the biaxial strain changes"], "substrate": "The cell has Mo₆₄ and one adatom, in 10.56 × 10.56 Å at 109°, and is 22.2 Å high. It was cut from the bcc crystal (a = 3.143 Å in r²SCAN+rVV10), with close-packed rows along x, and its lowest 32 atoms are held. The clean slab was relaxed in each semilocal method, also from one random shake, which found nothing lower by over 0.02 eV. No other reconstruction was tried, whatever the real face does.", "method": {"r²SCAN+rVV10": "Plane-wave PAW in the DFT code, with a cutoff of 450 eV (the middle of a smooth one), 3 × 3 k-points centred on Γ, Gaussian smearing of 0.15 eV extrapolated to zero, and a dipole correction. Spin is collinear, with a free moment. Each site and saddle is converged to 0.03 eV/Å on DFT's own forces, and each saddle's DFT curvature along its path is negative or nearly zero, unless a doubt says otherwise. Forces had an SCF tolerance of 1e-6 eV an atom, which is looser than the default. Each energy had the default, and the program's search for lower electronic states.", "PBEsol": "Converged in the same way at its own lattice constant (-0.4%), with a cutoff of 420 eV. Its points began at r²SCAN+rVV10's, and it had no search of its own for other sites or paths.", "RPBE": "Converged in the same way at its own lattice constant (+1.0%), with a cutoff of 420 eV. Its points began at r²SCAN+rVV10's, and it had no search of its own for other sites or paths.", "search": "The learned potential PET-MAD-S v1.6.0 and then PET-OMat-S v1.0.0, corrected to this case's 11 r²SCAN+rVV10 points, proposed the structures. From 6 unlike places it found 1 site and traced 2 paths between sites, and 2 exchanges with one surface atom, of which DFT followed the lowest if it came within about 0.6 eV of the hops. Every energy here is DFT's, but which sites a saddle joins, and the stability of each point in other directions, rest on that corrected potential. An exchange that DFT didn't follow can still end far below the adatom's lowest site.", "left_out": "The energies have no zero-point or thermal part, and no spin–orbit coupling. The cell is neutral, and the surface has no defects but those named."}, "known_errors": ["No measurement on a strained, capped, alloyed or partly covered metal was compared. Against 87 measured barriers on flat faces, mostly of metals, r²SCAN+rVV10's median error is 26% (0.08 eV), more often too high than too low, which misses our mark of 20%. Between cases that share an adatom or a substrate and differ by over 0.1 eV, it has the right order in 169 of 186 pairs, with a mean error of 47% of the mean difference. The measurements have errors too, and those of different laboratories sometimes differ severalfold. On the 67 that all three have, the median errors are 25% in r²SCAN+rVV10, 26% in PBEsol and 19% in RPBE.", "Against 26 measured adsorption energies of metal atoms, nearly all on metals, r²SCAN+rVV10's median error is 26% (0.53 eV; always guessing the measured median gives 15%), and it binds too strongly in 21. That misses our mark of 10%.", "A harder search from other starts, begun on another potential, was made for 24 random cases of this sort. It changed none of 31 barriers by over 0.03 eV, and 2 more had a value in only one of the searches. Rearranged structures are only met by chance, and it met one over 0.1 eV below the usual search's lowest in 1 of those cases. In one its lowest site was 1.6 eV (20%) higher.", "In 15 random cases on flat metals, two more layers with a finer k-mesh and more vacuum changed barriers by a mean of 0.01 eV (2% of their mean size) and at most 0.03 eV, and adsorption energies by a mean of 0.04 eV (1% or less of their mean size) and at most 0.14 eV. In 1 case the larger cell gave no barrier. In one more the two cells' lowest sites were unlike structures, 2.8 eV apart.", "In 11 random cases on flat metals, a wider cell changed barriers by a mean of 0.01 eV (3% of their mean size) and at most 0.07 eV, and adsorption energies by a mean of 0.04 eV (1% of their mean size) and at most 0.11 eV. In one more the two cells' lowest sites were unlike structures, 1.1 eV apart."], "meanings": "An adsorption energy is from the clean slab and the free atom, and is negative where the atom binds. A barrier for hopping is the highest saddle on the lowest route that was found from the adatom's lowest site to a copy of it, less that site's energy. A structure counts as rearranged, and not as a site, if an atom of the slab has left its place, or if the adatom lies over 2 Å below where it would touch the slab from above (by covalent radii).", "energies_eV": {"barrier for hopping, in the easiest direction": {"r²SCAN+rVV10": 0.507, "PBEsol": 0.494, "RPBE": 0.482}, "adsorption energy": {"r²SCAN+rVV10": -6.969, "PBEsol": -7.615, "RPBE": -6.329}}, "agreement_between_methods": ["The barrier for hopping spans 0.025 eV among these 3 methods, or 5% of their mean size.", "The adsorption energy spans 1.286 eV among these 3 methods, or 18% of their mean size.", "They agree on the sign of each energy that more than one of them gives."], "rates_per_second": {"about": "At 25, 100, 250 and 400 °C, for crossing one copy of that saddle from the site that its barrier counts from, by transition-state theory with no tunnelling or recrossing. Every method takes r²SCAN+rVV10's prefactors, which treat the adatom alone, on a held slab, as a quantum harmonic oscillator. The prefactors haven't been checked against measurements, and an error of 0.1 eV in a barrier changes a rate 49-fold at 25 °C and 5.6-fold at 400 °C.", "hopping, in the easiest direction": {"prefactor": "1.4e12, 1.4e12, 1.4e12, 1.4e12 (from vibrations of 1.4, 2.7 and 5.2 THz at the site, and 2.6 and 5.3 THz across the saddle)", "r²SCAN+rVV10": "3.9e3, 2.0e5, 1.9e7, 2.3e8", "PBEsol": "6.4e3, 3.1e5, 2.5e7, 2.9e8", "RPBE": "1.0e4, 4.4e5, 3.3e7, 3.5e8", "fastest_over_slowest": "2.6, 2.2, 1.7, 1.5"}}, "routes_in_r²SCAN+rVV10": {"barrier for hopping, in the easiest direction": "Routes of this height span the whole plane. On the corrected potential one of them has 1 move, of 2.6 Å, and advances by (-2.6, 0.0) Å."}, "sites_and_saddles_in_r²SCAN+rVV10": {"lowest site": {"place": "a long bridge (the lattice's own site)", "nearest_neighbours_A": "2 Mo at 2.49, 2 Mo at 2.78", "height_over_the_clean_slab's_outermost_atom_A": 1.94, "most_displaced_atom_of_the_slab": "Mo, by 0.14 Å", "adatom's_Bader_charge_e": 0.29, "adatom's_Hirshfeld_moment_muB": 0.0, "change_in_the_work_function_eV": -0.65, "atoms_around_the_adatom_A": "Ta 0.00 0.00 0.00; Mo -0.90 -1.27 -1.94; Mo 0.90 1.27 -1.94; Mo 1.72 -1.21 -1.81; Mo -1.72 1.22 -1.81; Mo 0.00 0.00 -4.16"}, "saddle of the hop": {"energy_over_the_lowest_site_eV": 0.507, "place": "a short bridge", "nearest_neighbours_A": "2 Mo at 2.43", "height_over_the_clean_slab's_outermost_atom_A": 1.94, "most_displaced_atom_of_the_slab": "Mo, by 0.11 Å", "adatom's_Bader_charge_e": 0.3, "adatom's_Hirshfeld_moment_muB": 0.0, "change_in_the_work_function_eV": -0.6, "adatom's_rough_share_of_the_motion_along_the_path": 0.95, "atoms_around_the_adatom_A": "Ta 0.00 0.00 0.00; Mo -1.40 -0.05 -1.98; Mo 1.40 0.05 -1.98; Mo 0.41 2.44 -1.85; Mo -0.41 -2.45 -1.85; Mo -2.20 2.47 -1.88; Mo 2.20 -2.48 -1.88"}}, "clean_surface": {"work_function_eV": {"r²SCAN+rVV10": 4.89, "PBEsol": 4.84, "RPBE": 4.56}, "top_layer's_d_band_centre_from_the_Fermi_level_eV": {"r²SCAN+rVV10": {"Mo": -0.26}}}, "free_atom": {"moment_muB": {"r²SCAN+rVV10": 3.0, "PBEsol": 3.0, "RPBE": 3.0}}, "run_times": ["r²SCAN+rVV10 relaxation of a bulk metal in the DFT code (1 atoms): 9 s on 8 vCPUs (AMD EPYC).", "r²SCAN+rVV10 relaxation of a clean slab (64 atoms): 352 s on 16 vCPUs (AMD EPYC).", "search for sites and paths on the learned potential PET-MAD-S v1.6.0 (65 atoms): 130 s on 8 vCPUs (AMD EPYC).", "r²SCAN+rVV10 single points that steer the search in the DFT code, 4 runs (65 atoms): 12 to 17 s each on one H100.", "search for sites and paths on the learned potential PET-OMat-S v1.0.0, corrected to the DFT points so far, 3 runs (65 atoms): 119 to 181 s each on 8 vCPUs (AMD EPYC, Intel Xeon).", "r²SCAN+rVV10 points that settle a minimum, and its search for lower states, in the DFT code (65 atoms): 44 s on one H100.", "r²SCAN+rVV10 points that settle a saddle, and its search for lower states, in the DFT code (65 atoms): 49 s on one H100.", "r²SCAN+rVV10 single point of a clean slab, with the search for lower states, in the DFT code (64 atoms): 392 s on 16 vCPUs (AMD EPYC).", "r²SCAN+rVV10 states of a free atom in the DFT code (1 atoms): 49 s on 8 vCPUs (AMD EPYC).", "r²SCAN+rVV10 single points for the adatom's vibrations in the DFT code, 2 runs (65 atoms): 20 to 21 s each on one H100.", "PBEsol relaxation of a bulk metal in the DFT code (1 atoms): 7 s on 8 vCPUs (AMD EPYC).", "PBEsol relaxation of a clean slab, 2 runs (64 atoms): 20 to 343 s each on 16 vCPUs (AMD EPYC).", "PBEsol single point of a clean slab, with the search for lower states, in the DFT code (64 atoms): 270 s on 16 vCPUs (AMD EPYC).", "PBEsol states of a free atom in the DFT code (1 atoms): 16 s on 8 vCPUs (AMD EPYC).", "PBEsol points that settle a minimum, and its search for lower states, in the DFT code (65 atoms): 46 s on one H100.", "PBEsol points that settle a saddle, and its search for lower states, in the DFT code (65 atoms): 33 s on one H100.", "RPBE relaxation of a bulk metal in the DFT code (1 atoms): 7 s on 8 vCPUs (AMD EPYC).", "RPBE relaxation of a clean slab, 2 runs (64 atoms): 24 to 250 s each on 16 vCPUs (AMD EPYC).", "RPBE single point of a clean slab, with the search for lower states, in the DFT code (64 atoms): 292 s on 16 vCPUs (AMD EPYC).", "RPBE states of a free atom in the DFT code (1 atoms): 17 s on 8 vCPUs (AMD EPYC).", "RPBE points that settle a minimum, and its search for lower states, in the DFT code (65 atoms): 31 s on one H100.", "RPBE points that settle a saddle, and its search for lower states, in the DFT code (65 atoms): 29 s on one H100."]}